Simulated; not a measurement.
{"step": "W(CH3)6* → W(CH3)5* + CH3*", "covered_by": "N(CH3)2*, 4 in the cell, or 3.2 a nm²", "face": "tetragonal WSi₂(112)", "about": "Part of a network of reactions for the thermal atomic layer deposition of WSi2 on itself. The slab was cut from the crystal at rev-vdW-DF2's lattice (a = 3.226, c = 7.858 Å), and is 8.4 Å thick, with its lowest 57% of atoms held and Si outermost. In rev-vdW-DF2 it had the lowest surface energy of 19 endings of 9 low-index faces that aren't polar, each in its smallest cell, at chemical potentials midway between those of the film's equilibria with its two neighbouring solids. In rev-vdW-DF2's tests of this slab with Cl, CO and an adatom, a finer k-mesh than the energies' moved an energy of adsorption by up to 0.005 eV (0.3%), a wider cell (where the site was the same) by 0.04 eV (2.4%), and more held layers by 0.09 eV (5.5%), where the percentages are of those energies' mean size. Its outer atoms shift off their symmetric places, in patterns that lie within 0.02 eV a cell of one another. The film is taken to be this form of the crystal, though it may grow in another, or be amorphous.", "method": "Plane-wave PAW DFT in our DFT code. rev-vdW-DF2 made the structures and vibrations, from starts that learned potentials proposed, and r²SCAN+rVV10, optB88-vdW and RPBE are single points on those structures. optB88-vdW is close kin to rev-vdW-DF2, so their agreement shows little. RPBE has no dispersion, so it binds large fragments too weakly, to the slab and to each other. A star marks what is adsorbed. Energies are electronic, with no zero-point energy unless they say so. PET-MAD ran with D3 dispersion. The slab is W24Si60, with its lowest 48 atoms held, in a cell of 1.24 nm² by 30 Å, with a dipole correction. Its k-mesh is 2×2 shifted for structures and 3×3 for energies, which are extrapolated from a Gaussian smearing of 0.2 eV. Each energy had a search for lower electronic states. rev-vdW-DF2's also tested for a magnet, and the other methods have spin only where it found one. In a bond or a structure the slab's atoms are marked (s) and the layer's (l), and z is from the slab's highest atom under the layer alone. Atoms count as bonded within 1.22 times the sum of their covalent radii plus 0.1 Å, and hollows of different stacking aren't told apart. Wavenumbers are with the slab held still, so by the reduced mass the stretch of a bond to one of its atoms is too low, by up to about half where that atom is much the lighter. The layer is held still too, so the stretch of a heavy atom's bond to one of its light atoms can be several times too low. The layer's copies are spectators, and whatever the equation names is added to them. Every structure has that same count, which stay whole on the slab but are arranged anew, and its energy is taken against the layer alone, as its own search arranged it, which needn't be the lowest way. What is added can squeeze the spectators into the rest of a small cell, which can cost more than on a wide face at this coverage. Only a metal atom that is added, bare or in a complex, may bond to spectators, and not if one of its ligands is their like. Any other bond to one counts as another species, and so as another step. Whether such a layer would form, or last at a process's temperature, isn't tested here. Each reactant and product is at its lowest found, in a cell of its own with the whole layer. But W(CH3)6* was sought by landing the free molecule, so a lower form may lie behind a barrier. A path may pass through such a form, and the values still count from the given one.", "the_layer_alone_in_rev-vdW-DF2": {"copies_by_their_bonds": {"N to 1 Si": 4}}, "search": "The learned potential PET-MAD began 18 scans and 40 guesses with the bonds half made, tried tops in 112 further arrangements of the spectators, and refined the lowest. DFT tried 2 of its lowest paths, and a lower one may exist. Moves between sites, of the spectators too, are taken to be faster than the step.", "known_errors": ["Against 15 barriers of small molecules on Ru, Rh, Ir and NiAl, derived from measurements (three are those of functionals that match molecular beams, one of them RPBE), the mean absolute error was 0.41 eV (46% of the mean size) in rev-vdW-DF2, 0.50 (55%) in r²SCAN+rVV10, 0.35 (39%) in optB88-vdW and 0.16 (18%) in RPBE. On average rev-vdW-DF2 put the 7 from the gas 0.56 eV (77%) too low, the 5 splittings on the surface 0.29 eV (31%) too low and the 3 recombinations 0.28 eV (22%) too high. In rev-vdW-DF2, 29 differences between them of over 0.2 eV (0.87 on average) were 58% off, and 86% had the right sign. So rev-vdW-DF2 missed our pass mark (0.2 eV and 25%, with differences under 50% off and 85% right in sign). RPBE met it. Trends between faces are barely tested. No measured case had a halogen, a precursor or a large ligand, or was on Mo or a silicide.", "In all 26 whole reactions that were checked against tabulated enthalpies (of metal halides, carbonyls and RuO₄), all four methods put the way from the gaseous precursor to the film too far uphill, by a mean 1.6 to 1.9 eV a molecule (47% to 57% of the mean size). Their spread doesn't show this error, and how it's shared among the steps is unknown.", "That check is of clean faces. Among spectators only two values were checked, water's binding among O on Ru and CO's barrier to burning among O on Rh (with 0.44 of a layer, against the measured 0.5), and the mean absolute error was 0.18 eV (20% of the mean size) in rev-vdW-DF2, 0.33 (37%) in r²SCAN+rVV10, 0.18 (21%) in optB88-vdW and 0.27 (30%) in RPBE. These are too few for a pass.", "A lower arrangement may exist. A fragment that is no step's reactant has seldom had such a start.", "Of 161 random states and tops on covered faces, a search twice as long from another seed found one lower by over 0.1 eV for 29 (18%), by 1.12 eV at most, and only a higher one for 25. It found one for 1 of the 2 that had none.", "In 14 random cases with no spin in the narrower cells, VASP's r²SCAN+rVV10 gave the saddles' heights over their two ends within 0.008 eV of this program's on average (1.0% of their mean size), and 0.04 eV at worst."], "outcome": "The top is a saddle that was converged on DFT's forces, with a negative curvature along its mode. DFT relaxations from its two sides gave the structures before and after it. Those could stop at 0.05 eV/Å, so either may be a shelf and no true minimum.", "top_above_the_reactants_eV": {"covered": {"rev-vdW-DF2": 0.39, "r²SCAN+rVV10": 0.36, "optB88-vdW": 0.41, "RPBE": 0.67, "range": "0.31 eV, 68% of their mean size (0.05 eV without RPBE)"}, "clean": {"rev-vdW-DF2": 0.11, "r²SCAN+rVV10": 0.05, "optB88-vdW": 0.17, "RPBE": 0.04}}, "top_above_the_free_molecule_eV": {"covered": {"rev-vdW-DF2": -0.21, "r²SCAN+rVV10": -0.29, "optB88-vdW": -0.42, "RPBE": 1.22, "range": "1.64 eV, 307% of their mean size (0.21 eV without RPBE)", "signs": "differ, but only by RPBE's"}, "clean": {"rev-vdW-DF2": -0.48, "r²SCAN+rVV10": -0.55, "optB88-vdW": -0.56, "RPBE": 0.41}}, "rise_of_the_top_from_the_clean_face_eV": {"rev-vdW-DF2": 0.27, "r²SCAN+rVV10": 0.26, "optB88-vdW": 0.14, "RPBE": 0.81, "range": "0.67 eV, 181% of their mean size (0.13 eV without RPBE)", "signs": "agree"}, "rates": {"about": "By transition-state theory, at kT/h over the highest in free energy of the top and the two sides, with no tunnelling, diffusion or count of equivalent paths. Where two fragments meet, a constant is per site, and is to be multiplied by both coverages. The adsorbate's atoms vibrate harmonically on a rigid slab, with imaginary modes and those under 50 cm⁻¹ raised to that, which understates the entropy of what is loosely bound. They leave out the layer's own vibrations and the entropy of its arrangements. The products apart have no energy here, so no rise to them is counted.", "°C": [200, 300, 400], "forward": {"rev-vdW-DF2_zero_point_change_to_the_top_eV": -0.04, "rev-vdW-DF2_prefactor_over_the_top_at_300_°C_per_s": "2.6e+12", "log10_rate_constant_per_s": {"rev-vdW-DF2": [8.6, 9.3, 9.8], "r²SCAN+rVV10": [8.9, 9.6, 10.0], "optB88-vdW": [8.4, 9.2, 9.7], "RPBE": [5.7, 6.9, 7.8], "range": [3.2, 2.7, 2.2], "range_without_RPBE": [0.5, 0.4, 0.3]}}, "from_the_gas": {"about": "Of an ideal gas that is trapped at every collision, and then either leaves or takes this step, on 15 sites a nm². It assumes a free way to where the path begins, which may be a ready hole in the layer, so the real chance may be orders of magnitude lower.", "collisions_per_site_and_s_at_10_Pa": [4900.0, 4400.0, 4100.0], "log10_chance_per_collision_if_the_way_in_is_free": {"rev-vdW-DF2": [-2.5, -2.7, -2.8], "r²SCAN+rVV10": [-1.6, -1.9, -2.2], "optB88-vdW": [-0.4, -0.9, -1.3], "RPBE": [-17.7, -15.3, -13.5], "range": [17.3, 14.4, 12.2], "range_without_RPBE": [2.1, 1.8, 1.5]}}}, "in_rev-vdW-DF2": {"apart": {"W(CH3)6*": "it lies clear of the slab"}, "along_the_path": {"before": {"eV_against_the_top_on_the_structures_mesh": -0.33, "parting_W1–C10_Å": 2.19, "bonded": "it lies clear of the slab"}, "top": {"eV_against_the_top_on_the_structures_mesh": 0.0, "parting_W1–C10_Å": 2.42, "bonded": "C to 1 Si"}, "after": {"eV_against_the_top_on_the_structures_mesh": -0.98, "parting_W1–C10_Å": 4.39, "bonded": "C to 1 Si"}}, "at_the_top": {"bonds_to_the_slab_Å": {"C10–Si(s)": [2.38]}, "own_bonds_Å": {"W1–C2": 2.14, "W1–C6": 2.13, "W1–C10": 2.42, "W1–C14": 2.18, "W1–C18": 2.12, "W1–C22": 2.16}, "bader_charge_e": -0.14, "bader_charges_e": {"W1": 1.94, "C2": -0.35, "C6": -0.35, "C10": -0.45, "C14": -0.3, "C18": -0.41, "C22": -0.3}, "work_function_eV": {"the_layer_alone": 3.76, "with_it": 3.82}, "moment_of_the_cell_μB": 0.4, "wavenumbers_cm-1": "401i 31 38 54 63 91 107 143 149 166 175 189 199 208 213 251 261 266 300 325 337 362 446 472 500 502 530 556 599 618 633 645 660 689 701 717 748 766 815 848 1156 1162 1172 1176 1198 1308 1342 1365 1367 1371 1376 1384 1385 1394 1404 1410 1420 2893 2906 2913 2919 2929 2965 2973 2976 2987 2989 2994 3002 3015 3021 3024 3039 3131 3175", "to_the_nearest_spectators_Å": ["H13–H(l) 2.14", "H23–H(l) 2.23", "H21–H(l) 2.44"], "structure_Å": "W1 0.00 0.00 4.44; C2 -0.06 1.60 5.86; H3 0.41 2.48 5.40; H4 0.45 1.40 6.81; H5 -1.12 1.85 6.09; C6 -1.52 -0.86 5.66; H7 -1.88 -1.84 5.30; H8 -1.17 -0.99 6.70; H9 -2.37 -0.16 5.69; C10 0.98 -0.42 2.27; H11 0.12 -1.04 1.99; H12 0.99 0.64 1.99; H13 1.93 -0.91 2.43; C14 0.68 -2.06 4.61; H15 1.65 -2.28 4.16; H16 -0.07 -2.75 4.17; H17 0.73 -2.28 5.69; C18 -1.23 1.07 3.07; H19 -1.67 0.48 2.25; H20 -0.70 1.93 2.62; H21 -2.05 1.47 3.70; C22 2.08 0.25 4.95; H23 2.38 1.31 4.95; H24 2.15 -0.11 5.99; H25 2.80 -0.33 4.35; Si(s) 1.26 -0.57 -0.09; H(l) 2.78 -2.87 2.36; H(l) 2.86 2.07 2.91; H(l) -4.22 0.41 3.35"}}, "notes": ["In RPBE the reactant lies above the free molecule at this structure, so barriers and rates from that state mean little there."], "run_times": ["a search for a fragment's layers with the learned potential PET-MAD (165 atoms): 5,395 s on 16 vCPUs (AMD EPYC).", "anneals by molecular dynamics, and relaxations with a learned potential, and not DFT (120 atoms): 59 s on one shared H100.", "relaxations with a learned potential, and not DFT (120 atoms): 2 s on one shared H100.", "rev-vdW-DF2 relaxation of a slab in our DFT code, 5 runs (120 atoms): 131 to 315 s each on 16 vCPUs (AMD EPYC, Intel Xeon).", "rev-vdW-DF2 single point on a slab in our DFT code, with a search for lower electronic states, 3 runs (120 atoms): 31 to 421 s each on 16 vCPUs (AMD EPYC, Intel Xeon).", "a search for a fragment's poses with the learned potential PET-MAD (109 atoms): 964 s on 16 vCPUs (AMD EPYC).", "a search for a step's saddles with the learned potential PET-MAD, 2 runs (109 to 145 atoms): 1,979 to 3,641 s each on 16 vCPUs (AMD EPYC).", "a search for a fragment's poses among spectators with the learned potential PET-MAD (145 atoms): 639 s on 16 vCPUs (AMD EPYC).", "rev-vdW-DF2 search for a saddle and its ends in our DFT code, with the learned potential PET-MAD choosing the steps (145 atoms): 1,531 s on 16 vCPUs (AMD EPYC).", "r²SCAN+rVV10 single point on a slab in our DFT code, with a search for lower electronic states (120 atoms): 237 s on 16 vCPUs (Intel Xeon).", "optB88-vdW single point on a slab in our DFT code, with a search for lower electronic states (120 atoms): 84 s on 16 vCPUs (Intel Xeon).", "RPBE single point on a slab in our DFT code, with a search for lower electronic states (120 atoms): 40 s on 16 vCPUs (AMD EPYC).", "rev-vdW-DF2 single point on a slab in our DFT code, with a search for lower electronic states (145 atoms): 202 s on 32 vCPUs (AMD EPYC).", "r²SCAN+rVV10 single point on a slab in our DFT code, with a search for lower electronic states (145 atoms): 1,490 s on 32 vCPUs (AMD EPYC).", "optB88-vdW single point on a slab in our DFT code, with a search for lower electronic states (145 atoms): 159 s on 32 vCPUs (AMD EPYC).", "RPBE single point on a slab in our DFT code, with a search for lower electronic states (145 atoms): 277 s on 32 vCPUs (Intel Xeon).", "rev-vdW-DF2 force constants of an adsorbate by finite differences in our DFT code, 5 runs (145 atoms): 921 to 2,050 s each on 16 vCPUs (AMD EPYC, Intel Xeon)."]}